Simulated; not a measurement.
{"formula": "Fr2Au2P2Se6", "space_group": "C2/m", "property": "electric field gradients and quadrupole couplings", "method": {"name": "r²SCAN+rVV10", "program": "dft", "known_error": "These runs use's own PAW data, which differ from the ground state's."}, "notes": ["The gradients are for atoms at rest. Vzz is the tensor's principal value of largest size. A coupling is the size of eQVzz/h, for the isotope's tabulated quadrupole moment Q (Stone, IAEA, INDC(NDS)-0833, 2021). A site's number counts its element's sites in the structure's order.", "Spin–orbit coupling is left out, which can move the gradients at and beside Au. In our tests it moved some heavy elements' by next to nothing, and Bi's in Bi₂Se₃ by over half.", "We haven't compared a gradient at Fr with measurement, so the known error doesn't cover it.", "The remaining notes are on the crystal's structure and ground state.", "Nearly all the compounds of Fr from which the hull is built are copies of like elements' compounds, so a missing competing phase is likelier than usual.", "The gap in r²SCAN+rVV10 is typically 20 to 30% too narrow, by our tests."], "caution": "Some of these results are doubtful; see the notes after them.", "structure": {"cell": {"a": 12.886, "b": 7.52, "c": 8.218, "beta": 111.84}, "sites": [["Fr", "4i", 0.2059, 0, 0.7452], ["Au", "4g", 0, 0.259, 0], ["P", "4i", 0.4718, 0, 0.3518], ["Se", "4i", 0.2935, 0, 0.2345], ["Se", "8j", 0.0589, 0.2538, 0.3149]], "relaxed_in": "r²SCAN+rVV10", "starting_structure": "a guess, made by putting other elements into another crystal's structure, with its cell estimated from like compounds, by learned potentials and a fit to DFT's volumes"}, "values": {"sites": {"Fr": {"Vzz_1e21_V_per_m2": 11.5, "asymmetry": 0.29}, "Au": {"Vzz_1e21_V_per_m2": -49.1, "asymmetry": 0.11, "Vzz_axis": "towards a neighbouring Se", "isotope": "197Au", "quadrupole_coupling_size_MHz": 650, "highest_NQR_line_MHz": 326}, "P": {"Vzz_1e21_V_per_m2": -1.65, "asymmetry": 0.31}, "Se1": {"Vzz_1e21_V_per_m2": 50.4, "asymmetry": 0.14}, "Se2": {"Vzz_1e21_V_per_m2": 42.6, "asymmetry": 0.95}}}, "ground_state": {"method": "r²SCAN+rVV10", "program": "dft", "energy_above_hull_meV_per_atom": 0, "magnetic_order": "none"}, "notes_on_the_results": {"notes": ["By Löwdin's projections in the DFT code, Au's d orbitals hold 9.73 electrons, and dxy + dx²−y² − (dxz + dyz)/2 − dz² is +0.22, with z along the axis of Vzz. These counts move charge from anions to cations, so they compare only between sites with like neighbours, and to about 0.03 electron. A positive imbalance makes Vzz more positive, but uneven p orbitals, which aren't counted, often outweigh it.", "The gradient at Au is less sure than the known error says. Those of linear gold(I) were 11 to 38% too small, and those of square-planar gold(III) up to 1.9 mm/s off, most of all where the measured one is near zero.", "Where the asymmetry is near 1, Vzz's sign and axis say little."]}, "run_times": {"this_property": ["r²SCAN+rVV10 single point with electric field gradients (12 atoms, 100 k-points): 40 s on 4 vCPUs (Intel Xeon).", "r²SCAN+rVV10 single point (12 atoms, 100 k-points): 27 s on 16 vCPUs (Intel Xeon).", "Together these used 9.9 vCPU-minutes."]}}